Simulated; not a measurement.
{"formula": "HgMn3I8", "space_group": "R-3m", "property": "magnetic ground state among collinear orders", "method": {"name": "r²SCAN+U+rVV10 (U = 1.7 eV on Mn)", "program": "dft", "known_error": "On oxides and halides with a U in our tests, it told rightly whether a magnet has a net moment or is an antiferromagnet in 158 of 184, missed measured ordered moments by 0.3 μB on average, and gave an order to 10 of 11 that really have none. Its competing phases and elements may have used any of our builds. Put on one zero, their energies agreed within 0.13 meV per atom in nine of ten, but about one magnetic run in fifty ended in another state."}, "notes": ["The moments are spins alone, and a site's is that within a sphere whose radius is about 0.4 of its atom's shortest bond.", "A label such as I1 counts that element's sites, in the structure's order.", "The values with spin–orbit coupling rest on a further run, with no atom moved and the spins started along c. All the others leave it out.", "In our tests on five chlorides and bromides, the gap in r²SCAN with a U was up to 1.5 eV too narrow.", "With spin–orbit coupling a gap in r²SCAN+U+rVV10 is usually too narrow, so it needn't be nearer the real one than the gap without."], "caution": "Some of these results are doubtful; see the notes after them.", "values": {"magnetic_order": "antiferromagnetic", "kind_of_order_is_decided_in_this_method": true, "net_moment_μB_per_formula_unit": 0.0, "site_moments_μB": {"Mn": [4.63, -4.63], "I1": [0.05, -0.05], "I2": [0.04, -0.04]}, "with_spin_orbit": {"sizes_of_spin_moments_μB": {"Mn": 4.63}}, "without_it_on_the_same_k_points": {"sizes_of_spin_moments_μB": {"Mn": 4.63}}, "list_of_orders": [{"order": "the ground state's order (spins opposed in none of the Mn–Mn pairs at 4.18 Å, none at 7.24 Å and all at 7.29 Å)", "energy_meV_per_magnetic_atom": -1.4}, {"order": "parallel spins", "energy_meV_per_magnetic_atom": 0}, {"order": "spins opposed in 2/3 of the Mn–Mn pairs at 4.18 Å, 1/3 at 7.24 Å and 1/3 at 7.29 Å", "energy_meV_per_magnetic_atom": 0.3}, {"order": "spins opposed in 2/3 of the Mn–Mn pairs at 4.18 Å, 2/3 at 7.24 Å and 1/3 at 7.29 Å", "energy_meV_per_magnetic_atom": 0.9}]}, "structure": {"cell": {"a": 8.364, "c": 20.62}, "sites": [["Hg", "3a", 0, 0, 0], ["Mn", "9e", 0.5, 0, 0], ["I", "6c", 0, 0, 0.2526], ["I", "18h", 0.162, 0.838, 0.5846]], "relaxed_in": "r²SCAN+U+rVV10 (U = 1.7 eV on Mn)", "starting_structure": "a calculated one from the Alexandria database"}, "ground_state": {"method": "r²SCAN+U+rVV10", "program": "dft", "energy_above_hull_meV_per_atom": 15}, "notes_on_the_results": {"notes": ["By their coarse meshes of k-points, the list's energies can be several meV off.", "Spins are parallel out to 7.24 Å, and opposed in all of the Mn–Mn pairs at 7.29 Å and in none at 8.36 Å. The spins form alternating (001) layers, 6.9 Å apart.", "This is the lowest state found from nine collinear starts. The list's distances and energies, per Mn, are from rougher runs with fewer k-points, on the structure relaxed from parallel spins. With the full k-points, and relaxed only where that promised a gain, this state lies 1.4 meV per Mn below parallel spins. Relaxing this order promised next to no gain, so its structure is the one to which the parallel start relaxed. The list leaves out further states, from +1.6 up.", "The ground state's band edges weren't searched for again with spin–orbit coupling, so its gap with that may be too wide."]}}